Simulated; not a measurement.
{"formula": "CaMn2O2(PO4)2", "space_group": "Fddd", "property": "effective masses", "method": {"name": "r²SCAN+U without spin–orbit coupling or phonons, as the bare bands' conductivity masses, averaged over each edge's carriers at 300 K", "program": "The DFT code and BoltzTraP2 26.3.1", "known_error": "We have no test on magnets, whose masses depend strongly on the functional and the U."}, "notes": ["A carrier's mass is the harmonic mean over directions.", "The distance to the next band is the least at one k-point, among the states within 0.1 eV of the edge.", "The moments are held in their order, which a real crystal may have lost at 300 K. Another order, even of nearly the same energy, can halve or double a heavy mass.", "These masses can depend strongly on the U, and with the same U two codes differed by a quarter in one of our tests. Real carriers in such a crystal may hop as small polarons, which are left out.", "Coordinates of k are in the reciprocal axes of the conventional cell.", "The remaining notes are on the crystal's structure and ground state.", "In our tests on oxides, the gap in r²SCAN with a U missed measured ones by 0.5 eV on average, and was about as often too wide as too narrow.", "r²SCAN+U can choose the wrong magnetic order, or give one to a crystal that really has none."], "caution": "Some of these results are doubtful; see the notes after them.", "values": {"electron_mass_mₑ": 1.4, "electron_masses_by_direction_mₑ": {"along c": 1.2, "along a": 1.3, "along b": 1.8}, "electron_density_of_states_mass_mₑ": 1.7, "effective_density_of_conduction_states_at_300_K_per_cm3": 5.7e+19, "conduction_bottom_at": "Γ", "distance_to_the_next_conduction_band_of_its_spin_eV": 0.66, "hole_mass_mₑ": 1.4, "hole_masses_by_direction_mₑ": {"along b": 0.89, "along c": 1.4, "along a": 2.8}, "hole_density_of_states_mass_mₑ": 1.5, "effective_density_of_valence_states_at_300_K_per_cm3": 4.7e+19, "valence_top_at": "zone-boundary point k = (0, 1, 1)", "distance_to_the_next_valence_band_of_its_spin_eV": 0.2}, "structure": {"origin_choice": 2, "cell": {"a": 7.072, "b": 11.303, "c": 15.801}, "sites": [["Ca", "8a", 0.125, 0.125, 0.125], ["Mn", "16d", 0.5, 0.5, 0.5], ["P", "16g", 0.125, 0.125, 0.3351], ["O", "16g", 0.125, 0.125, 0.5401], ["O", "32h", 0.0481, 0.3667, 0.5265], ["O", "32h", 0.1133, 0.015, 0.8576]], "relaxed_in": "r²SCAN+U (U = 1.7 eV on Mn)", "starting_structure": "a calculated one from the Materials Project"}, "ground_state": {"method": "r²SCAN+U", "program": "dft", "energy_above_hull_meV_per_atom": 90, "magnetic_order": "antiferromagnetic"}, "notes_on_the_results": {"notes": ["The gap of these bands, 0.31 eV, is well under HSE06's, 1.43, but HSE06 can overstate the gaps of such compounds, so either may be the nearer.", "The real crystal may be a metal, without these band edges."]}, "run_times": {"this_property": ["r²SCAN+U single point with band energies, 5 runs (30 atoms, 135 k-points, spin-polarised): from 37 s (bands at 59 k-points) to 2.3 min (bands at 320 k-points) on 16 vCPUs (AMD EPYC), summing to 7.8 min.", "BoltzTraP2, band interpolation and Boltzmann transport (30 atoms, 12 bands, 577 irreducible k-points): 7 s on 4 vCPUs (AMD EPYC).", "Together these used 2.1 vCPU-hours."]}}